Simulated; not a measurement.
{"formula": "PbAcInCl6", "space_group": "P4_2nm", "property": "orbital make-up of the electronic states", "method": {"name": "r²SCAN+rVV10, with Löwdin's projections of the states", "program": "our DFT code", "known_error": "In our tests on 61 crystals, our DFT code and VASP agreed within 0.05 eV on a centre and 1 point on a share nine times in ten, but another choice of orbitals often changes a share by 10 to 60% of itself, and typically moves a centre by 0.1 eV, or by 0.3 for an early metal's d and 0.7 for a metal's p."}, "notes": ["Our DFT code projects the states on free atoms' orbitals, made orthogonal by Löwdin's method, and our own script averages over energy, so counts and shares are approximate.", "A shell's centre is the mean energy of the middle 80% of its filled states, over all its element's atoms, and its marks are the means around their 10% and 90% points. Its count includes its share of the bonds, so a formally empty shell has one too.", "Energies are from the valence-band top, and states are counted down to −12 eV, or −17 for Pb 6s, Pb 6p, In 5s, In 5p, Ac 6d and Cl 3p. A shell may have gaps between its marks, so its centre is a mean and needn't be a level. Weight in a distant band can pull a mark far out, and the centre too.", "The shares of the highest filled and the lowest empty state are means over any states that are degenerate with them. Those within 0.3 eV can differ, since a flatter band nearby can outweigh that state.", "The rest of the states lies in shells that aren't named, such as most elements' outer s, or in no orbital, as between the atoms. Most metals' empty p shells aren't projected on, so their neighbours' counts and shares take in part of that weight.", "The d shell of Ac is wide enough to take in part of the neighbours' states, so its weight in the filled states can be too high.", "The f shell of Ac is empty in the free atom, so its count is mixed in from other states, and its weight in the filled states depends much on the projection.", "These states are calculated without spin–orbit coupling, which would split In 5p and Pb 6p.", "The remaining notes are on the crystal's structure and ground state.", "Without spin–orbit coupling, the gap in r²SCAN+rVV10 of a halide of Tl or Pb is typically about 10% too narrow.", "With spin–orbit coupling a gap in r²SCAN+rVV10 is usually too narrow, so it needn't be nearer the real one than the gap without."], "structure": {"cell": {"a": 6.868, "c": 13.624}, "sites": [["Pb", "2a", 0, 0, 0], ["In", "2a", 0, 0, 0.3339], ["Ac", "2a", 0, 0, 0.6673], ["Cl", "4c", 0.1852, 0.1852, 0.834], ["Cl", "4c", 0.2038, 0.2038, 0.513], ["Cl", "4c", 0.204, 0.204, 0.1553]], "relaxed_in": "r²SCAN+rVV10", "starting_structure": "a calculated one from the Alexandria database"}, "values": {"filled_shells": {"Pb 6s": {"electrons_per_atom": 2.0, "centre_eV": -6.76, "lower_mark_eV": -8.2, "upper_mark_eV": -1.5}, "Pb 6p": {"electrons_per_atom": 1.2, "centre_eV": null, "lower_mark_eV": null, "upper_mark_eV": -2.9}, "In 5s": {"electrons_per_atom": 1.9, "centre_eV": -1.71, "lower_mark_eV": -4.4, "upper_mark_eV": 0.0}, "In 5p": {"electrons_per_atom": 0.7, "centre_eV": null, "lower_mark_eV": null, "upper_mark_eV": -2.5}, "Ac 6d": {"electrons_per_atom": 1.5, "centre_eV": null, "lower_mark_eV": null, "upper_mark_eV": -2.1}, "Ac 5f": {"electrons_per_atom": 0.4, "centre_eV": -2.52, "lower_mark_eV": -3.7, "upper_mark_eV": -1.7}, "Cl 3p": {"electrons_per_atom": 5.4, "centre_eV": -2.69, "lower_mark_eV": -3.9, "upper_mark_eV": -1.9}}, "shares_within_0.3_eV_of_the_valence_band_top_percent": {"In 5s": 55, "Cl 3p": 36, "Ac 6d": 2, "Pb 6p": 1, "Pb 6s": 1, "Ac 5f": 1, "the rest": 3}, "shares_within_0.3_eV_of_the_conduction_band_bottom_percent": {"Pb 6p": 53, "In 5p": 15, "Ac 6d": 11, "Cl 3p": 7, "Ac 5f": 1, "the rest": 12}, "shares_of_the_highest_filled_state_percent": {"In 5s": 48, "Cl 3p": 42, "Pb 6s": 5, "Ac 5f": 1, "the rest": 3}, "shares_of_the_lowest_empty_state_percent": {"Pb 6p": 41, "In 5p": 22, "Ac 6d": 13, "Cl 3p": 3, "Ac 5f": 1, "In 5s": 1, "the rest": 18}}, "ground_state": {"method": "r²SCAN+rVV10", "program": "our DFT code", "energy_above_hull_meV_per_atom": 141, "magnetic_order": "none"}, "notes_on_the_results": {"notes": ["Part of Pb 6p lies far down, among the s bands, which pull its lower mark down to −15.1 eV, and can pull its centre too, which comes out at −5.14 eV, so neither is given as a value.", "Part of In 5p lies far down, among the s bands, which pull its lower mark down to −15.3 eV, and can pull its centre too, which comes out at −5.29 eV, so neither is given as a value.", "Part of Ac 6d lies far down, among the s bands, which pull its lower mark down to −14.9 eV, and can pull its centre too, which comes out at −5.32 eV, so neither is given as a value."]}, "run_times": {"this_property": ["Our DFT code, r²SCAN+rVV10 single point with density of states (18 atoms, 48 k-points, 256-point k-mesh for the density of states): 1.9 min on 16 vCPUs (Intel Xeon)."]}}